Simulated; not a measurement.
{"reaction": "[WO₂Cl(OH)₂(H₂O)]⁻ + H⁺ + e⁻ ⇌ [WOCl(OH)₃(H₂O)]⁻", "what": "Reduction of W(VI) with 1 × chloride, at a net charge of −1, to W(V), with a proton for each electron", "ligand": {"name": "chloride", "as_a_neutral_molecule": "HCl", "SMILES_without_its_movable_protons,_and_with_its_donors_numbered": "[Cl-:1]"}, "about": "An equilibrium in water at 25 °C and infinite dilution, of the sort that decides what wet etches, cleans and polishes dissolve and keep in solution. A complex here has one central atom, and is given in its lowest form found, with whatever number of bound waters that has. Ions and ligands are crossed to fill series, so many of these species would really precipitate, polymerise or react further, or form too slowly to be seen, and none of that is considered.", "series": ["Reduction of M(VI) with 1 × chloride, at a net charge of −1, to M(V), with a proton for each electron", "Reduction of W(VI) with 1 × L, at a net charge of −1, to W(V), with a proton for each electron", "Reduction of W(VI) with n × chloride, at a net charge of −1, to W(V), with a proton for each electron", "Reduction of W(VI) with 1 × chloride, at a net charge of q, to W(V), with a proton for each electron"], "method": {"solvent": "There are two models of the water, both inside a continuum. The fuller one gives each solute 12 explicit outer waters, beyond any that are bound to its centre. The other has no outer waters. The continuum has no hydrogen bonds, and hydrates small or highly charged ions too weakly, so without outer waters a reaction that neutralises charge is often too favourable by many powers of ten.", "structures": "The learned potential OrbMol-v2, with a cheap continuum and corrections from DFT, searched the number of bound waters, the donors, the protons' places, the shape and the conformation. The lowest forms were then relaxed in B3LYP-D4 by PySCF, in C-PCM water with SMD's radii, with def2-SVP on H to F, def2-TZVP on heavier atoms (less the main groups' f functions), and diffuse functions on N, chalcogens and halogens. They were ranked by their free energy in ωB97M-V, the main method, less 8 kJ/mol for each bound water, which is our estimate of its gain from outer waters. The lowest was given outer waters, as were any close second and any likely form with one or two more bound waters, which may last only among outer ones. The lowest of those was then taken, by that method and the potential's vibrations, or by DFT's own where those were in doubt. It's used in every method. The model with no outer waters uses the form from which that cluster was begun, which needn't be its own lowest. Except under its clusters, a species is described below as it is with no outer waters.", "outer_waters": "The learned potential searched about 250 arrangements of the outer waters on that form, and B3LYP-D4 relaxed the whole of the likeliest cluster in which the solute keeps its protons and ligands. Its vibrations are from one-sided differences of DFT's forces, less the potential's estimate of their anharmonic error. A solute X has the chemical potential of X(H₂O)₁₂, less that of (H₂O)₁₂ at a twelfth of the liquid's concentration. One minimum so stands for the liquid's many arrangements. Bound waters may come off as it relaxes, which leaves more than 12 outer ones, and those further ones are subtracted at water's own chemical potential. The solute's conformation isn't searched again among the waters, so it may keep an inner hydrogen bond that they would really open. A free ligand, or an ion with only water's ligands, usually has the mean of two or three independent searches. Any CCSD(T) value with outer waters is ωB97M-V's, plus what CCSD(T) changes in the reaction without them, in which each proton is for this counted as H₃O⁺ less H₂O. There is none if a species has another form among the waters.", "free_energies": "All methods share the terms for nuclear motion: a rigid rotor with B3LYP-D4's unscaled harmonic vibrations, from differences of its forces, with Grimme's free-rotor entropy for modes under about 100 cm⁻¹. Small imaginary wavenumbers, which waters' nearly free turns often give, count as real. The terms include the spin's multiplicity and the symmetry number, which for a complex and its clusters is that of its donors on the nearest ideal polyhedron, halved if it's chiral and its ligand isn't. A linear complex has the whole molecule's, if that is larger. Other forms, conformers and orbital degeneracy aren't counted. Solutes are at 1 mol/L, and water is the pure liquid.", "stand_ins": "So it searched again, with a closed-shell element standing in for the centre, for the forms and outer waters of [WO₂Cl(OH)₂(H₂O)]⁻, and for the forms and outer waters of [WOCl(OH)₃(H₂O)]⁻. DFT relaxed both results with the real element, and the second was taken if it was clearly lower or a new form.", "energies": "Final energies are single points by PySCF, in the def2-TZVPD basis with density fitting, in SMD's continuum of water at 25 °C, with SMD18's radii for Br and I and at least 2 Å for each metal. Elements past Kr have def2's scalar-relativistic core potentials, and there is no other relativity, no spin–orbit coupling and no counterpoise correction. The second continuum is C-PCM, with 1.2 times the van der Waals radii (1.32 Å for H, and at least 2.4 Å for metals) and no surface tensions. The values in a vacuum are on the same structures. There most ions with two or more negative charges don't bind their last electrons, which only the basis holds in. Open shells are unrestricted. Several fillings of the centre's open shell were tried where its levels lie close.", "water": "With outer waters, a water molecule's chemical potential is the step from (H₂O)₁₂ to (H₂O)₁₃, by the means of about 16 searches of each. Without them, it's that of one molecule in the continuum, at 55.34 mol/L.", "electrons": "The electron is at the standard hydrogen electrode, with H₂ gas at 1 bar calculated in the same method.", "properties": "Charges, spins and Wiberg's bond orders are of ωB97M-V's orbitals in SMD, in intrinsic atomic orbitals that are built on the free atoms' Hartree–Fock orbitals. The frontier levels are that calculation's too, where the lowest empty one is often a diffuse state, and the dipole is about the centre of mass.", "tests": "Of 464 species that were searched again with twice the starts, 13 came out over 14 kJ/mol lower with outer waters, which is 2.5 powers of ten in a constant, and 13 as much higher. The largest fall was 25 kJ/mol. Of 925 searches of outer waters on ions that had several, 1 ended over 25 kJ/mol above their middle one, or the lower of two. Such a stray is left out, but wouldn't be noticed in a complex with a ligand, which nearly always has only one. In 189 reactions with no outer waters, ωB97M-V/def2-QZVPPD was 2.9 kJ/mol from the main method on average (4.2% of their free energies' mean size). In 189 reactions with no outer waters, ωB97M-V by Psi4 was 0.9 kJ/mol from the main method on average (1.3% of their free energies' mean size).", "runs": "The runs below include those on rival forms, whose warnings needn't apply to the forms that are used."}, "results": [{"model": "with 12 outer waters", "equation": "[WO₂Cl(OH)₂(H₂O)]⁻ + H⁺ + e⁻ ⇌ [WOCl(OH)₃(H₂O)]⁻", "known_error": "Against 76 potentials that were measured, or follow from measured constants, ωB97M-V's values with 12 outer waters were 0.20 V off on average (34% of their mean size), with a mean error of +0.12. The other methods' average misses were: PBE0-D3(BJ) 0.19, r²SCAN-D4 0.31, CCSD(T) 0.08 (on 12). Between like-charged cases that differ only in the ion or the ligand, the 104 changes were off by 35% of their measured mean size, and 96% of the 83 of 0.2 V or more had the right sign. Within one oxidation state, the 46 changes were off by 14% of their measured mean size, and 100% of the 35 of 0.2 V or more had the right sign. The check of ωB97M-V, whose marks were 0.3 V, 50% and 85%, was passed. For the 6 with this case's charges, the mean error was +0.17, with a standard deviation of 0.39. For the 6 with this ligand, the mean error was +0.02, with a standard deviation of 0.19. Too few have this ion to give an error for those.", "scatter": "Independent searches of one solute's outer waters scatter by about 6 kJ/mol, which here is a standard deviation of about 0.08 in the value.", "standard potential against the hydrogen electrode, in V": {"ωB97M-V": -0.33, "PBE0-D3(BJ)": -0.44, "r²SCAN-D4": -0.76}, "agreement": "The 3 methods agree in sign, and span 0.43, or 130% of ωB97M-V's value. They share the structures and the model of the water, whose errors aren't in that spread."}, {"model": "with no outer waters", "equation": "[WO₂Cl(OH)₂(H₂O)]⁻ + H⁺ + e⁻ ⇌ [WOCl(OH)₃(H₂O)]⁻", "known_error": "Against 76 potentials that were measured, or follow from measured constants, ωB97M-V's values with no outer waters were 0.47 V off on average (83% of their mean size), with a mean error of +0.43. The other methods' average misses were: PBE0-D3(BJ) 0.36, r²SCAN-D4 0.27, LC-ωPBE-D3(BJ) 0.44, CCSD(T) 0.29 (on 12). Between like-charged cases that differ only in the ion or the ligand, the 104 changes were off by 29% of their measured mean size, and 99% of the 83 of 0.2 V or more had the right sign. Within one oxidation state, the 46 changes were off by 18% of their measured mean size, and 100% of the 35 of 0.2 V or more had the right sign. The check of ωB97M-V, whose marks were 0.3 V, 50% and 85%, was missed. For the 6 with this case's charges, the mean error was +0.29, with a standard deviation of 0.45. For the 6 with this ligand, the mean error was +0.51, with a standard deviation of 0.38. Too few have this ion to give an error for those.", "standard potential against the hydrogen electrode, in V": {"ωB97M-V": -0.37, "PBE0-D3(BJ)": -0.48, "r²SCAN-D4": -0.76, "LC-ωPBE-D3(BJ)": -0.29}, "agreement": "The 4 methods agree in sign, and span 0.47, or 127% of ωB97M-V's value. They share the structures and the model of the water, whose errors aren't in that spread.", "in_another_continuum": {"ωB97M-V in C-PCM": -0.41}}], "change_per_unit_of_pH_V": -0.059, "free_energy's_parts_kJ_per_mol, with H₂ as the reductant": {"ωB97M-V energy in a vacuum": 25.1, "ωB97M-V SMD solvation": -15.2, "B3LYP-D4 nuclear motion, with spin and symmetry": 25.7, "total with no outer waters": 35.6, "ωB97M-V change to the model with outer waters": -4.2, "total with 12 outer waters": 31.4}, "species": [{"species": "[WO₂Cl(OH)₂(H₂O)]⁻", "spin": "singlet", "coordination_number": 6, "shape": "distorted octahedral", "opposite_each_other": ["Cl and O", "H₂O and O", "OH and OH"], "bonds_to_the_centre": [{"donor": "Cl", "B3LYP-D4_lengths_Å": [2.648], "ωB97M-V_bond_orders": [0.35]}, {"donor": "O", "B3LYP-D4_lengths_Å": [1.741, 1.741], "ωB97M-V_bond_orders": [1.63, 1.62]}, {"donor": "OH", "B3LYP-D4_lengths_Å": [1.946, 1.948], "ωB97M-V_bond_orders": [0.75, 0.75]}, {"donor": "H₂O", "B3LYP-D4_lengths_Å": [2.444], "ωB97M-V_bond_orders": [0.17]}], "ωB97M-V_charges_e": {"W": 1.99, "Cl": -0.7, "O, on average": -0.74, "H₂O": 0.1, "OH, on average": -0.46}, "most_positive_proton": {"on": "O", "ωB97M-V_charge_e": 0.427, "B3LYP-D4_bond_length_Å": 0.972}, "ωB97M-V_levels_eV": {"highest filled": -10.021, "lowest empty": 0.755}, "ωB97M-V_dipole_D": 7.29, "ωB97M-V_SMD_solvation_energy_kJ_per_mol": -284.1, "B3LYP-D4_zero_point_energy_kJ_per_mol": 150.7, "symmetry_number": 1, "searched": {"relaxations by the learned potential": 528, "constitutions ranked by DFT": 28, "forms that DFT began to relax": 13}, "other_forms": [{"form": "[WO₂Cl(OH)₂]⁻", "spin": "singlet", "shape": "square pyramidal", "donors": {"Cl": 1, "O": 2, "OH": 2}, "free_energy_above_it_with_no_outer_waters_kJ_per_mol": {"ωB97M-V": 1.9, "PBE0-D3(BJ)": -3.2, "r²SCAN-D4": 2.7, "LC-ωPBE-D3(BJ)": -0.6}}, {"form": "[WO₃Cl]⁻", "spin": "singlet", "shape": "tetrahedral", "donors": {"Cl": 1, "O": 3}, "free_energy_above_it_with_no_outer_waters_kJ_per_mol": {"ωB97M-V": 10.4, "PBE0-D3(BJ)": -0.4, "r²SCAN-D4": 11.0, "LC-ωPBE-D3(BJ)": 7.8}}], "B3LYP-D4_harmonic_wavenumbers_cm⁻¹": "74 135 150 152 156 184 195 238 249 261 278 287 312 354 477 568 569 590 684 739 877 951 1593 3738 3785 3788 3812", "B3LYP-D4_atoms_Å": "W 0.000 0.000 0.000; Cl -0.898 2.455 -0.421; O 0.787 0.415 1.496; O -1.175 -0.239 -2.130; O 0.320 -1.699 -0.198; O 1.315 0.640 -1.285; O -1.840 -0.190 0.611; H 1.295 1.585 -1.502; H -1.363 0.626 -2.531; H -2.047 -0.649 -2.006; H -2.382 0.614 0.626", "its_clusters_with_outer_waters": [{"hydrogen_bonds_given_to_the_outer_waters": 4, "hydrogen_bonds_taken_from_them": 9, "ωB97M-V_charge_on_them_e": -0.09, "B3LYP-D4_bonds_to_the_centre_Å": {"Cl": [2.843], "O": [1.751, 1.757], "OH": [1.907, 1.924], "H₂O": [2.269]}, "ωB97M-V_chemical_potential_less_that_with_no_outer_waters_kJ_per_mol": 4.1}], "the_first_cluster's_B3LYP-D4_atoms_Å": "W 0.000 0.000 0.000; Cl -0.158 2.824 0.290; O 0.104 -0.070 1.753; O -0.102 0.593 -2.187; O 0.117 -1.682 -0.472; O 1.820 0.509 -0.360; O -1.883 0.254 -0.162; H 2.257 1.344 -0.046; H 0.233 1.473 -2.484; H -0.942 0.387 -2.685; H -2.330 1.016 -0.608; O 2.184 -2.677 -2.131; H 2.633 -1.844 -2.392; H 1.495 -2.377 -1.501; O 0.866 3.101 -2.677; H 0.564 3.344 -1.776; H 0.380 3.683 -3.282; O 3.145 2.786 0.246; H 3.433 2.888 -0.697; H 2.371 3.366 0.341; O -1.600 -2.709 -2.503; H -1.074 -2.394 -1.739; H -0.915 -3.047 -3.129; O 3.459 1.743 2.877; H 3.513 2.077 1.959; H 2.529 1.940 3.139; O 3.642 2.828 -2.449; H 3.695 1.861 -2.595; H 2.699 3.029 -2.644; O -2.303 -0.258 -3.437; H -2.236 -0.251 -4.403; H -2.119 -1.198 -3.169; O 0.727 2.063 3.415; H 0.453 2.770 2.807; H 0.474 1.249 2.921; O 3.116 -0.026 -2.680; H 2.600 0.172 -1.857; H 2.490 0.139 -3.402; O 2.708 -0.969 2.680; H 1.798 -0.802 2.370; H 3.086 -0.063 2.744; O 0.508 -3.554 -4.110; H 0.607 -2.979 -4.883; H 1.184 -3.228 -3.460; O -2.881 2.518 -1.292; H -2.157 2.994 -0.837; H -3.694 2.851 -0.881"}, {"species": "[WOCl(OH)₃(H₂O)]⁻", "spin": "doublet", "spins_tried": ["doublet"], "ωB97M-V_⟨S²⟩": 0.754, "coordination_number": 6, "shape": "distorted octahedral", "opposite_each_other": ["Cl and OH", "H₂O and O", "OH and OH"], "bonds_to_the_centre": [{"donor": "Cl", "B3LYP-D4_lengths_Å": [2.464], "ωB97M-V_bond_orders": [0.54]}, {"donor": "O", "B3LYP-D4_lengths_Å": [1.73], "ωB97M-V_bond_orders": [1.73]}, {"donor": "OH", "B3LYP-D4_lengths_Å": [1.975, 1.998, 1.998], "ωB97M-V_bond_orders": [0.7, 0.66, 0.66]}, {"donor": "H₂O", "B3LYP-D4_lengths_Å": [2.495], "ωB97M-V_bond_orders": [0.15]}], "ωB97M-V_charges_e": {"W": 1.8, "Cl": -0.6, "OH, on average": -0.52, "O": -0.73, "H₂O": 0.09}, "ωB97M-V_spin_on_the_centre": 0.96, "most_positive_proton": {"on": "O", "ωB97M-V_charge_e": 0.422, "B3LYP-D4_bond_length_Å": 0.971}, "ωB97M-V_levels_eV": {"highest filled": -7.505, "lowest empty": 0.738}, "ωB97M-V_dipole_D": 7.55, "ωB97M-V_SMD_solvation_energy_kJ_per_mol": -299.3, "B3LYP-D4_zero_point_energy_kJ_per_mol": 177.4, "symmetry_number": 1, "searched": {"relaxations by the learned potential": 264, "constitutions ranked by DFT": 14, "forms that DFT began to relax": 14}, "other_forms": [{"form": "[WOCl(OH)₃]⁻", "spin": "doublet", "shape": "trigonal bipyramidal", "donors": {"Cl": 1, "OH": 3, "O": 1}, "free_energy_above_it_with_no_outer_waters_kJ_per_mol": {"ωB97M-V": -8.2, "PBE0-D3(BJ)": -14.5, "r²SCAN-D4": -9.6, "LC-ωPBE-D3(BJ)": -10.6}}], "B3LYP-D4_harmonic_wavenumbers_cm⁻¹": "106 123 125 139 160 178 202 217 236 260 264 274 318 333 362 455 518 535 540 587 756 775 798 931 1571 3756 3758 3773 3776 3834", "B3LYP-D4_atoms_Å": "W 0.000 0.000 0.000; Cl -0.412 0.469 2.384; O 1.954 -0.168 0.380; O 0.525 0.289 -1.882; O -0.560 -1.636 0.000; O 0.781 2.365 0.153; O -1.627 1.060 -0.469; H 2.195 -0.146 1.318; H 1.454 0.079 -2.065; H 0.097 2.981 0.463; H 1.523 2.480 0.769; H -2.159 1.351 0.287", "forms_compared_with_outer_waters": {"about": "Each is from its own search, and as DFT left it. Their free energies are by ωB97M-V and the learned potential's vibrations, and are unsure by about 10 kJ/mol. ", "forms": [{"form": "[WOCl(OH)₃(H₂O)]⁻", "spin": "doublet", "shape": "octahedral", "donors": {"Cl": 1, "OH": 3, "O": 1, "H₂O": 1}, "free_energy_kJ_per_mol": 0}, {"form": "[WOCl(OH)₃]⁻", "spin": "doublet", "shape": "trigonal bipyramidal", "donors": {"Cl": 1, "OH": 3, "O": 1}, "free_energy_kJ_per_mol": 2}]}, "its_clusters_with_outer_waters": [{"hydrogen_bonds_given_to_the_outer_waters": 4, "hydrogen_bonds_taken_from_them": 8, "ωB97M-V_charge_on_them_e": -0.21, "B3LYP-D4_bonds_to_the_centre_Å": {"Cl": [2.502], "O": [1.735], "OH": [1.972, 1.987, 2.015], "H₂O": [2.36]}, "ωB97M-V_chemical_potential_less_that_with_no_outer_waters_kJ_per_mol": -0.1}], "the_first_cluster's_B3LYP-D4_atoms_Å": "W 0.000 0.000 0.000; Cl -0.729 -0.072 2.392; O 1.814 -0.640 0.597; O 0.756 0.547 -1.738; O -0.740 -1.519 -0.393; O 1.043 1.970 0.775; O -1.458 1.276 -0.439; H 1.905 -0.805 1.548; H 1.714 0.385 -1.917; H 0.495 2.800 0.883; H 1.498 1.841 1.646; H -2.218 1.417 0.169; O -0.375 4.215 1.081; H -0.820 4.182 0.201; H -1.028 3.874 1.730; O -3.772 2.072 0.952; H -3.295 2.441 1.724; H -3.915 2.838 0.351; O -1.981 -3.501 1.125; H -1.545 -2.808 0.583; H -1.966 -3.143 2.026; O 3.461 0.557 -2.353; H 3.506 1.388 -1.831; H 3.814 -0.146 -1.760; O 2.141 1.462 3.212; H 1.399 0.923 3.537; H 2.164 2.231 3.803; O -0.814 -0.055 -3.902; H -0.238 0.167 -3.131; H -0.556 0.579 -4.587; O 3.062 2.915 -0.899; H 2.393 2.589 -0.250; H 3.688 3.448 -0.388; O -1.379 3.724 -1.444; H -1.408 2.772 -1.137; H -0.586 3.741 -2.026; O -1.972 2.866 2.935; H -1.532 1.991 2.934; H -2.106 3.091 3.868; O -4.025 4.183 -0.894; H -3.089 4.163 -1.201; H -4.133 5.050 -0.474; O 0.955 3.111 -2.819; H 0.779 2.193 -2.507; H 1.733 3.358 -2.283; O 4.032 -1.502 -0.608; H 3.212 -1.211 -0.119; H 4.762 -1.361 0.013"}], "run_times": ["a search by a learned potential (OrbMol-v2, with a cheap continuum), with single points by B3LYP-D4 in C-PCM water in PySCF, 2 runs (3 to 14 atoms): 18 to 144 s each on 8 vCPUs (AMD EPYC).", "relaxation of the likeliest forms by B3LYP-D4 in C-PCM water, in PySCF, 5 runs (11 to 15 atoms): 58 to 586 s each on 8 vCPUs (AMD EPYC).", "a search by a learned potential (OrbMol-v2, with a cheap continuum), with single points and forces by B3LYP-D4 in C-PCM water in PySCF, 2 runs (12 to 14 atoms): 180 to 182 s each on 8 vCPUs (AMD EPYC).", "a search by a learned potential (OrbMol-v2, with a cheap continuum and a closed-shell stand-in for the centre), with single points by B3LYP-D4 in C-PCM water in PySCF (14 atoms): 127 s on 8 vCPUs (AMD EPYC).", "a search by a learned potential (OrbMol-v2, with a cheap continuum and a closed-shell stand-in for the centre), with single points and forces by B3LYP-D4 in C-PCM water in PySCF, 2 runs (14 to 15 atoms): 150 to 270 s each on 8 vCPUs (AMD EPYC).", "relaxation of the likeliest forms by B3LYP-D4 in C-PCM water, in PySCF (3 atoms): 17 s on 4 vCPUs (AMD EPYC).", "vibrations by B3LYP-D4 in C-PCM water, in PySCF, 6 runs (2 to 11 atoms): 5 to 339 s each on 4 vCPUs (AMD EPYC).", "def2-TZVPD single points in PySCF, in four functionals in SMD water, and in ωB97M-V also in C-PCM and a vacuum, 11 runs (2 to 12 atoms): 5 to 476 s each on 4 vCPUs (AMD EPYC, Intel Xeon).", "a search for forms with more bound waters by a learned potential (OrbMol-v2, with a cheap continuum), with single points by B3LYP-D4 in C-PCM water in PySCF (14 atoms): 27 s on 8 vCPUs (Intel Xeon).", "a search of outer waters by a learned potential (OrbMol-v2, with a cheap continuum), 3 runs (45 to 48 atoms): 674 to 926 s each on 32 vCPUs (AMD EPYC).", "relaxation with outer waters by B3LYP-D4 in C-PCM water, in PySCF, 6 runs (45 to 48 atoms): 652 to 1,337 s each on 16 vCPUs (AMD EPYC, Intel Xeon).", "a search of outer waters by a learned potential (OrbMol-v2, with a cheap continuum), with a closed-shell stand-in for the centre, 3 runs (45 to 48 atoms): 1,089 to 1,227 s each on 32 vCPUs (AMD EPYC).", "vibrations with outer waters by B3LYP-D4 in C-PCM water, in PySCF, 5 runs (47 to 48 atoms): 1,548 to 1,989 s each on 32 vCPUs (AMD EPYC).", "def2-TZVPD single points in PySCF, in three functionals in SMD water, 3 runs (45 to 48 atoms): 1,030 to 1,324 s each on 16 vCPUs (AMD EPYC, Intel Xeon).", "vibrations by B3LYP-D4 in C-PCM water, in PySCF (12 atoms): 150 s on 16 vCPUs (AMD EPYC).", "relaxation by B3LYP-D4 in C-PCM water, in PySCF (2 atoms): 17 s on 4 vCPUs (AMD EPYC)."]}